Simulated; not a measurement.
{"material": "amorphous Ga₀.₇Ta₀.₃O₁.₈ on InP", "family": "amorphous insulators on silicon, germanium and other cubic channels", "design": {"channel": "InP", "host": "Ga", "guest": "Ta", "share": 0.3, "nitrogen": 0}, "what": "one periodic stack of amorphous Ga₀.₇Ta₀.₃O₁.₈ and InP(001), with two interfaces", "formula": "Ga39In48Ta17O113P40", "method": "A stack is periodic, with two abrupt interfaces on InP(001), and has no native oxide, interlayer, hydrogen or fixed charge. Both of the channel's faces end in In. The insulator has just enough extra anions to take the electrons of the faces' cut bonds. The insulator was melted and quenched between the faces by the learned potential PET-MAD, with every mass set to 25 u, under restraints that keep the channel whole, its back bonds free of anions, the anions apart and the film unpolarised. Then r²SCAN relaxed it for up to about eight steps at one k-point, with the channel's inner planes held, and lined up the two sides by the potentials at their atoms. The insulator's edges are medians over 6 cells of the glass alone, which PET-MAD quenched and r²SCAN relaxed. They are from PBE0 with 1/ε∞ of exact exchange, in one snapshot of PET-MAD's zero-point and 300 K vibrations. The channel's edges are HSE06's at r²SCAN's lattice, with the valence edge raised as spin–orbit coupling raises r²SCAN's. The code is our DFT code, but for the channel's lattice and spin–orbit shift and the glass's ε∞, which are VASP's.", "check_against_measurements": {"summary": "This method failed its check, against internal photoemission from one group on 12 channels and photoemission from seven groups on silicon. Between channels, a change in the insulator's conduction edge over the channel's valence edge was 0.68 eV off (root mean square), where 0.5 was allowed and predicting no change gives 0.70. A change of insulator was 0.69 eV off for electrons, against 0.64, and 0.87 for holes, against 0.92. Without silica, both were about twice as far off as predicting no change. Against internal photoemission, the conduction edges of insulators other than silica lay 0.5 eV too low on silicon, on average, and 0.5 eV too high on germanium. Barriers for holes were 0.7 eV too high on average, and Al₂O₃'s and HfO₂'s on silicon 0.9 to 2.3 eV too high. Nine of the alloy channels weren't compared, SiGe among them. The channel's gap, which the barrier for electrons subtracts, is unchecked, as are the density, the permittivity and the bonds.", "properties": {}}, "caveats": ["The potential feels no long-range field, and it sets where the ions near the interface end up, and so the interface's dipole. Melting eight pairs again in r²SCAN moved their mean barriers by up to 0.7 eV, and the standard errors leave that out.", "A stack has a gap if r²SCAN gives it over 0.3 eV at its one k-point. The others are averaged in, and the mean is unsound if they are the majority.", "By our own rule, a cell is partly crystallised if its cations' strongest Bragg peak is over half a perfect crystal's. Glassy ones have 0.15 to 0.4 of it, and some lie between.", "The hybrid's gaps of these glasses can miss those of real films by about 2 eV either way. Silica's is 9.9 eV against a measured 8.9 (Afanas'ev and Stesmans, 2000)."], "this_stack": {"electron_barrier_ev": 1.646, "hole_barrier_ev": 2.682, "r2scan_gap_at_one_k_point_ev": 1.681}, "mean_of_all_stacks": {"electron_barrier_ev": 1.548, "hole_barrier_ev": 2.777, "percent_with_a_gap": 100.0}, "partly_crystallised": false, "strongest_bragg_peak_of_the_cations": 0.17, "mean_atom_of_the_channel_faces": {"bonds_to_insulator_anions": 2.562, "bonds_to_insulator_cations": 0.312, "bonds_along_the_face": 0.0, "share_with_under_four_bonds": 0.0}, "largest_force_left_ev_angstrom": 0.183, "quench_ps": 13.8, "structure_from_learned_potential": {"lattice_angstrom": [[11.81, 0.0, 0.0], [0.0, 11.81, 0.0], [0.0, 0.0, 32.832]], "sites_fractional": [["In", 0.9779, 0.9671, 0.4461], ["In", 0.2649, 0.2651, 0.4529], ["In", 0.0374, 0.5374, 0.4443], ["In", 0.2528, 0.7711, 0.4535], ["In", 0.4738, 0.0213, 0.4708], ["In", 0.7464, 0.269, 0.4566], ["In", 0.5135, 0.526, 0.4457], ["In", 0.7384, 0.7458, 0.4529], ["P", 0.1327, 0.3782, 0.4057], ["P", 0.3774, 0.1245, 0.4077], ["P", 0.1279, 0.8744, 0.4021], ["P", 0.3764, 0.6431, 0.4056], ["P", 0.6404, 0.3888, 0.4047], ["P", 0.8757, 0.1298, 0.407], ["P", 0.6147, 0.8864, 0.4126], ["P", 0.8771, 0.6311, 0.4063], ["In", 0.0008, 0.2485, 0.3612], ["In", 0.2553, 0.0049, 0.3601], ["In", 0.0003, 0.7514, 0.3584], ["In", 0.2577, 0.5063, 0.3605], ["In", 0.5049, 0.2542, 0.3631], ["In", 0.7461, 0.0019, 0.3636], ["In", 0.5088, 0.7617, 0.3614], ["In", 0.761, 0.5058, 0.3586], ["P", 0.125, 0.125, 0.3147], ["P", 0.375, 0.375, 0.3147], ["P", 0.125, 0.625, 0.3147], ["P", 0.375, 0.875, 0.3147], ["P", 0.625, 0.125, 0.3147], ["P", 0.875, 0.375, 0.3147], ["P", 0.625, 0.625, 0.3147], ["P", 0.875, 0.875, 0.3147], ["In", 0.0, 0.0, 0.2698], ["In", 0.25, 0.25, 0.2698], ["In", 0.0, 0.5, 0.2698], ["In", 0.25, 0.75, 0.2698], ["In", 0.5, 0.0, 0.2698], ["In", 0.75, 0.25, 0.2698], ["In", 0.5, 0.5, 0.2698], ["In", 0.75, 0.75, 0.2698], ["P", 0.125, 0.375, 0.2248], ["P", 0.375, 0.125, 0.2248], ["P", 0.125, 0.875, 0.2248], ["P", 0.375, 0.625, 0.2248], ["P", 0.625, 0.375, 0.2248], ["P", 0.875, 0.125, 0.2248], ["P", 0.625, 0.875, 0.2248], ["P", 0.875, 0.625, 0.2248], ["In", 0.0, 0.25, 0.1799], ["In", 0.25, 0.0, 0.1799], ["In", 0.0, 0.75, 0.1799], ["In", 0.25, 0.5, 0.1799], ["In", 0.5, 0.25, 0.1799], ["In", 0.75, 0.0, 0.1799], ["In", 0.5, 0.75, 0.1799], ["In", 0.75, 0.5, 0.1799], ["P", 0.125, 0.125, 0.1349], ["P", 0.375, 0.375, 0.1349], ["P", 0.125, 0.625, 0.1349], ["P", 0.375, 0.875, 0.1349], ["P", 0.625, 0.125, 0.1349], ["P", 0.875, 0.375, 0.1349], ["P", 0.625, 0.625, 0.1349], ["P", 0.875, 0.875, 0.1349], ["In", 0.0025, 0.9956, 0.0916], ["In", 0.2562, 0.2484, 0.0916], ["In", 0.9988, 0.5037, 0.0891], ["In", 0.2511, 0.7496, 0.0899], ["In", 0.5014, 0.9987, 0.09], ["In", 0.7451, 0.2541, 0.0885], ["In", 0.5037, 0.4935, 0.0873], ["In", 0.7554, 0.7433, 0.0913], ["P", 0.1443, 0.3872, 0.0508], ["P", 0.3853, 0.1303, 0.0454], ["P", 0.1223, 0.8729, 0.0448], ["P", 0.3758, 0.6246, 0.0452], ["P", 0.6275, 0.3715, 0.0364], ["P", 0.8777, 0.1226, 0.0487], ["P", 0.6316, 0.8695, 0.0477], ["P", 0.875, 0.6299, 0.0427], ["In", 0.0122, 0.2549, 0.0153], ["In", 0.2348, 0.0212, 0.0084], ["In", 0.0036, 0.7534, 0.9953], ["In", 0.2448, 0.5189, 0.9943], ["In", 0.5096, 0.2314, 0.9914], ["In", 0.7673, 0.9852, 0.0059], ["In", 0.5241, 0.7324, 0.0053], ["In", 0.7666, 0.5001, 0.9929], ["Ga", 0.8396, 0.735, 0.6756], ["O", 0.5043, 0.6453, 0.8737], ["Ga", 0.9785, 0.3784, 0.6822], ["O", 0.0344, 0.8681, 0.7672], ["Ga", 0.9692, 0.1047, 0.707], ["O", 0.6058, 0.6522, 0.4804], ["O", 0.9727, 0.6996, 0.5476], ["O", 0.0951, 0.4099, 0.8626], ["Ga", 0.9539, 0.9838, 0.6229], ["O", 0.2115, 0.8572, 0.6809], ["O", 0.9384, 0.0903, 0.766], ["O", 0.6386, 0.6273, 0.8108], ["O", 0.8905, 0.5488, 0.9358], ["O", 0.498, 0.2982, 0.5709], ["O", 0.9687, 0.695, 0.7091], ["O", 0.7927, 0.2537, 0.8015], ["O", 0.9949, 0.1214, 0.5738], ["O", 0.3149, 0.727, 0.5852], ["O", 0.7278, 0.644, 0.7047], ["O", 0.8573, 0.5072, 0.8434], ["Ta", 0.9033, 0.903, 0.9144], ["Ta", 0.525, 0.7503, 0.8295], ["Ga", 0.2079, 0.3078, 0.8584], ["O", 0.0054, 0.7765, 0.9292], ["Ta", 0.3708, 0.8646, 0.9176], ["O", 0.1183, 0.0875, 0.7116], ["O", 0.2666, 0.2461, 0.8117], ["Ga", 0.4471, 0.9942, 0.6406], ["O", 0.3165, 0.9299, 0.9649], ["O", 0.0043, 0.3608, 0.7907], ["O", 0.6919, 0.4651, 0.5733], ["O", 0.4858, 0.2164, 0.8507], ["O", 0.5628, 0.2193, 0.9292], ["Ta", 0.0038, 0.4861, 0.8253], ["O", 0.1634, 0.5156, 0.5715], ["O", 0.4979, 0.9288, 0.6884], ["O", 0.6457, 0.3837, 0.8438], ["O", 0.2729, 0.5977, 0.8265], ["O", 0.3381, 0.3933, 0.8693], ["Ga", 0.7886, 0.5059, 0.6203], ["Ta", 0.4872, 0.5212, 0.6477], ["Ga", 0.9349, 0.6569, 0.9], ["O", 0.5887, 0.159, 0.786], ["O", 0.2897, 0.3333, 0.7016], ["Ta", 0.7065, 0.1205, 0.6419], ["Ga", 0.9158, 0.5589, 0.5354], ["O", 0.3175, 0.9225, 0.4843], ["O", 0.0733, 0.3359, 0.6362], ["O", 0.8843, 0.8307, 0.4721], ["O", 0.8982, 0.0561, 0.503], ["O", 0.2712, 0.9808, 0.8871], ["Ta", 0.662, 0.2314, 0.8311], ["O", 0.0971, 0.0499, 0.632], ["O", 0.274, 0.2694, 0.615], ["Ga", 0.9341, 0.8484, 0.526], ["Ga", 0.0561, 0.4067, 0.5853], ["O", 0.4588, 0.5303, 0.7078], ["O", 0.8857, 0.8863, 0.9757], ["O", 0.7748, 0.5948, 0.5181], ["O", 0.0753, 0.9081, 0.501], ["Ta", 0.4088, 0.1865, 0.7981], ["O", 0.506, 0.9793, 0.9133], ["O", 0.7026, 0.1355, 0.8733], ["Ga", 0.461, 0.7353, 0.5991], ["O", 0.4189, 0.8489, 0.8566], ["O", 0.0465, 0.5846, 0.7804], ["Ga", 0.2268, 0.6231, 0.608], ["O", 0.7408, 0.1728, 0.5507], ["O", 0.1756, 0.2039, 0.8977], ["O", 0.0489, 0.6315, 0.8623], ["O", 0.3023, 0.5188, 0.6413], ["O", 0.8402, 0.7327, 0.7892], ["O", 0.9154, 0.4687, 0.5831], ["O", 0.0908, 0.5997, 0.9829], ["Ga", 0.5963, 0.207, 0.7312], ["O", 0.2104, 0.8053, 0.8204], ["Ta", 0.1607, 0.1563, 0.5947], ["O", 0.5043, 0.6988, 0.6566], ["O", 0.9123, 0.3808, 0.987], ["O", 0.2853, 0.4668, 0.7628], ["Ga", 0.9205, 0.245, 0.7715], ["Ga", 0.2784, 0.7103, 0.7814], ["O", 0.4758, 0.7604, 0.945], ["O", 0.436, 0.2112, 0.7386], ["Ga", 0.091, 0.768, 0.6813], ["O", 0.6781, 0.1038, 0.4673], ["O", 0.6393, 0.0852, 0.98], ["O", 0.6179, 0.601, 0.9707], ["O", 0.5426, 0.4361, 0.9138], ["O", 0.7047, 0.9963, 0.6067], ["O", 0.8757, 0.0794, 0.659], ["O", 0.8937, 0.2856, 0.4967], ["Ga", 0.7183, 0.4925, 0.8158], ["O", 0.0251, 0.4816, 0.5053], ["O", 0.0138, 0.0147, 0.9149], ["O", 0.1016, 0.2825, 0.5548], ["O", 0.4656, 0.3623, 0.656], ["Ta", 0.5874, 0.8015, 0.6934], ["O", 0.5309, 0.1288, 0.6338], ["Ga", 0.1949, 0.6939, 0.8625], ["Ga", 0.2144, 0.2597, 0.9491], ["Ga", 0.3467, 0.4622, 0.817], ["O", 0.369, 0.0358, 0.8011], ["O", 0.681, 0.1224, 0.6988], ["Ga", 0.2784, 0.9434, 0.8315], ["O", 0.4524, 0.3753, 0.7892], ["O", 0.0959, 0.6776, 0.6322], ["O", 0.9637, 0.8867, 0.5804], ["O", 0.8267, 0.7632, 0.8856], ["O", 0.4968, 0.8902, 0.6027], ["O", 0.3676, 0.2788, 0.9492], ["Ga", 0.1354, 0.0566, 0.8854], ["Ta", 0.7311, 0.0501, 0.5171], ["O", 0.5758, 0.9896, 0.5255], ["O", 0.5964, 0.7351, 0.5626], ["O", 0.4284, 0.7343, 0.7848], ["O", 0.2309, 0.0685, 0.5572], ["Ga", 0.2207, 0.3887, 0.6569], ["O", 0.3107, 0.0634, 0.6423], ["Ta", 0.4555, 0.3259, 0.5098], ["O", 0.2003, 0.6824, 0.7351], ["O", 0.2618, 0.7495, 0.9073], ["Ga", 0.714, 0.4736, 0.7066], ["O", 0.4363, 0.3592, 0.4533], ["O", 0.9315, 0.2602, 0.7149], ["O", 0.1814, 0.6186, 0.4771], ["Ta", 0.4156, 0.3881, 0.7291], ["O", 0.4055, 0.1765, 0.501], ["O", 0.6017, 0.3614, 0.7242], ["Ta", 0.5039, 0.5811, 0.9273], ["Ga", 0.012, 0.4767, 0.9602], ["O", 0.1284, 0.0312, 0.8301], ["Ga", 0.4546, 0.3114, 0.8997], ["Ga", 0.6289, 0.8945, 0.5697], ["Ga", 0.7165, 0.6672, 0.7612], ["O", 0.7613, 0.5032, 0.7616], ["O", 0.6475, 0.503, 0.6529], ["O", 0.1489, 0.4003, 0.9539], ["O", 0.9591, 0.8447, 0.655], ["O", 0.7137, 0.2642, 0.6202], ["O", 0.3666, 0.5504, 0.9497], ["O", 0.9045, 0.9331, 0.8463], ["O", 0.6141, 0.7852, 0.7487], ["Ga", 0.0023, 0.9805, 0.8018], ["O", 0.7671, 0.8955, 0.5365], ["O", 0.2834, 0.3801, 0.509], ["Ga", 0.1583, 0.5344, 0.74], ["O", 0.843, 0.4442, 0.6711], ["O", 0.621, 0.3156, 0.5066], ["O", 0.1236, 0.1401, 0.4864], ["Ga", 0.4338, 0.2485, 0.6194], ["O", 0.499, 0.5688, 0.5927], ["Ga", 0.1989, 0.0062, 0.6758], ["Ga", 0.9832, 0.728, 0.7638], ["Ga", 0.1876, 0.5023, 0.5155], ["Ta", 0.6268, 0.0704, 0.9212], ["Ta", 0.62, 0.5872, 0.5378], ["Ga", 0.9714, 0.7387, 0.6034], ["Ta", 0.9939, 0.1834, 0.5191], ["Ga", 0.1982, 0.9993, 0.5077], ["O", 0.8419, 0.6594, 0.6249], ["O", 0.6477, 0.8521, 0.8326], ["O", 0.7604, 0.9746, 0.9234], ["O", 0.7253, 0.846, 0.6729], ["O", 0.1427, 0.1597, 0.9837], ["O", 0.1032, 0.4625, 0.6961], ["Ga", 0.6615, 0.3067, 0.5659], ["O", 0.4981, 0.5, 0.5157], ["Ga", 0.7981, 0.8228, 0.8332]]}, "structure_after_r2scan": {"lattice_angstrom": [[11.81, 0.0, 0.0], [0.0, 11.81, 0.0], [0.0, 0.0, 32.832]], "sites_fractional": [["In", 0.9725, 0.9681, 0.4452], ["In", 0.2655, 0.2552, 0.4458], ["In", 0.0291, 0.5332, 0.4432], ["In", 0.2424, 0.7701, 0.4532], ["In", 0.4694, 0.0206, 0.4694], ["In", 0.7321, 0.261, 0.4569], ["In", 0.5033, 0.5215, 0.4438], ["In", 0.7311, 0.7457, 0.4542], ["P", 0.1267, 0.3751, 0.4049], ["P", 0.3802, 0.1163, 0.4043], ["P", 0.1219, 0.8738, 0.4012], ["P", 0.3683, 0.6437, 0.4053], ["P", 0.6336, 0.386, 0.4045], ["P", 0.8665, 0.1273, 0.407], ["P", 0.6097, 0.885, 0.4127], ["P", 0.8701, 0.6295, 0.4062], ["In", 0.995, 0.2439, 0.3612], ["In", 0.2511, 0.9999, 0.359], ["In", 0.9961, 0.7475, 0.3585], ["In", 0.2542, 0.5039, 0.3605], ["In", 0.504, 0.2526, 0.3617], ["In", 0.7425, 0.9975, 0.3635], ["In", 0.5058, 0.759, 0.3617], ["In", 0.7573, 0.5024, 0.3586], ["P", 0.125, 0.125, 0.3147], ["P", 0.375, 0.375, 0.3147], ["P", 0.125, 0.625, 0.3147], ["P", 0.375, 0.875, 0.3147], ["P", 0.625, 0.125, 0.3147], ["P", 0.875, 0.375, 0.3147], ["P", 0.625, 0.625, 0.3147], ["P", 0.875, 0.875, 0.3147], ["In", 0.0, 0.0, 0.2698], ["In", 0.25, 0.25, 0.2698], ["In", 0.0, 0.5, 0.2698], ["In", 0.25, 0.75, 0.2698], ["In", 0.5, 0.0, 0.2698], ["In", 0.75, 0.25, 0.2698], ["In", 0.5, 0.5, 0.2698], ["In", 0.75, 0.75, 0.2698], ["P", 0.125, 0.375, 0.2248], ["P", 0.375, 0.125, 0.2248], ["P", 0.125, 0.875, 0.2248], ["P", 0.375, 0.625, 0.2248], ["P", 0.625, 0.375, 0.2248], ["P", 0.875, 0.125, 0.2248], ["P", 0.625, 0.875, 0.2248], ["P", 0.875, 0.625, 0.2248], ["In", 0.0, 0.25, 0.1799], ["In", 0.25, 0.0, 0.1799], ["In", 0.0, 0.75, 0.1799], ["In", 0.25, 0.5, 0.1799], ["In", 0.5, 0.25, 0.1799], ["In", 0.75, 0.0, 0.1799], ["In", 0.5, 0.75, 0.1799], ["In", 0.75, 0.5, 0.1799], ["P", 0.125, 0.125, 0.1349], ["P", 0.375, 0.375, 0.1349], ["P", 0.125, 0.625, 0.1349], ["P", 0.375, 0.875, 0.1349], ["P", 0.625, 0.125, 0.1349], ["P", 0.875, 0.375, 0.1349], ["P", 0.625, 0.625, 0.1349], ["P", 0.875, 0.875, 0.1349], ["In", 0.0003, 0.9971, 0.0914], ["In", 0.2552, 0.2493, 0.0909], ["In", 0.9966, 0.5057, 0.0887], ["In", 0.2492, 0.751, 0.0894], ["In", 0.4991, 0.0002, 0.0896], ["In", 0.742, 0.2561, 0.0882], ["In", 0.5007, 0.4959, 0.087], ["In", 0.7523, 0.7458, 0.0906], ["P", 0.14, 0.3862, 0.0493], ["P", 0.3812, 0.1291, 0.0432], ["P", 0.1163, 0.8719, 0.0437], ["P", 0.3698, 0.6232, 0.0438], ["P", 0.6211, 0.3711, 0.0351], ["P", 0.8724, 0.1219, 0.0481], ["P", 0.6254, 0.8689, 0.046], ["P", 0.8704, 0.6305, 0.0414], ["In", 0.0052, 0.2547, 0.0141], ["In", 0.2274, 0.0211, 0.0071], ["In", 0.9969, 0.7543, 0.9931], ["In", 0.236, 0.5167, 0.9928], ["In", 0.5021, 0.2318, 0.9886], ["In", 0.7604, 0.9865, 0.0047], ["In", 0.5164, 0.7312, 0.0032], ["In", 0.7599, 0.499, 0.9923], ["Ga", 0.8222, 0.736, 0.6721], ["O", 0.4936, 0.6446, 0.8716], ["Ga", 0.9637, 0.3748, 0.6798], ["O", 0.0186, 0.8664, 0.7629], ["Ga", 0.9528, 0.1003, 0.7042], ["O", 0.5939, 0.6516, 0.4784], ["O", 0.9602, 0.6956, 0.5456], ["O", 0.0798, 0.405, 0.8578], ["Ga", 0.9412, 0.9867, 0.6179], ["O", 0.1965, 0.8549, 0.6783], ["O", 0.9232, 0.0867, 0.7628], ["O", 0.6206, 0.6238, 0.8064], ["O", 0.8819, 0.5464, 0.9334], ["O", 0.4841, 0.2933, 0.5694], ["O", 0.9509, 0.6956, 0.7061], ["O", 0.7755, 0.249, 0.7977], ["O", 0.9816, 0.119, 0.5744], ["O", 0.2998, 0.7216, 0.5825], ["O", 0.7113, 0.6438, 0.7008], ["O", 0.8406, 0.5053, 0.8397], ["Ta", 0.89, 0.9001, 0.9116], ["Ta", 0.5102, 0.748, 0.8272], ["Ga", 0.1946, 0.3049, 0.8558], ["O", 0.9943, 0.7751, 0.9265], ["Ta", 0.3574, 0.8612, 0.9158], ["O", 0.1022, 0.0862, 0.7086], ["O", 0.2517, 0.2433, 0.8087], ["Ga", 0.4321, 0.9886, 0.6382], ["O", 0.2995, 0.9247, 0.9624], ["O", 0.9841, 0.3615, 0.7861], ["O", 0.6788, 0.4628, 0.5706], ["O", 0.4706, 0.2138, 0.8474], ["O", 0.5501, 0.2166, 0.9261], ["Ta", 0.9873, 0.4844, 0.822], ["O", 0.1446, 0.5145, 0.5713], ["O", 0.4789, 0.9235, 0.6862], ["O", 0.6298, 0.3809, 0.8399], ["O", 0.2605, 0.5948, 0.8228], ["O", 0.3246, 0.391, 0.8659], ["Ga", 0.7747, 0.5036, 0.618], ["Ta", 0.4715, 0.5142, 0.6453], ["Ga", 0.9252, 0.6546, 0.8979], ["O", 0.5727, 0.1548, 0.783], ["O", 0.271, 0.3277, 0.6991], ["Ta", 0.6919, 0.1173, 0.6378], ["Ga", 0.9028, 0.5555, 0.5334], ["O", 0.3092, 0.9237, 0.482], ["O", 0.0574, 0.3301, 0.6338], ["O", 0.8821, 0.8268, 0.4691], ["O", 0.8842, 0.0481, 0.5049], ["O", 0.2552, 0.9765, 0.8849], ["Ta", 0.6458, 0.2278, 0.8284], ["O", 0.0861, 0.0428, 0.6296], ["O", 0.2588, 0.2679, 0.6128], ["Ga", 0.926, 0.8441, 0.523], ["Ga", 0.04, 0.4016, 0.583], ["O", 0.4439, 0.5241, 0.7053], ["O", 0.875, 0.8872, 0.9725], ["O", 0.7633, 0.5917, 0.5145], ["O", 0.0697, 0.9005, 0.4996], ["Ta", 0.3933, 0.1823, 0.7951], ["O", 0.4901, 0.9775, 0.9121], ["O", 0.6876, 0.1314, 0.8702], ["Ga", 0.4456, 0.7277, 0.5973], ["O", 0.4037, 0.8475, 0.8538], ["O", 0.0309, 0.582, 0.7768], ["Ga", 0.2106, 0.621, 0.607], ["O", 0.7458, 0.1891, 0.5462], ["O", 0.1633, 0.2015, 0.8951], ["O", 0.036, 0.6284, 0.8587], ["O", 0.287, 0.5153, 0.6395], ["O", 0.8244, 0.7302, 0.7857], ["O", 0.8998, 0.4642, 0.5807], ["O", 0.0831, 0.5997, 0.9805], ["Ga", 0.5816, 0.2018, 0.7284], ["O", 0.1949, 0.8018, 0.8174], ["Ta", 0.1462, 0.1535, 0.5931], ["O", 0.487, 0.6918, 0.6544], ["O", 0.905, 0.3811, 0.9861], ["O", 0.2698, 0.4631, 0.7595], ["Ga", 0.9042, 0.2416, 0.7684], ["Ga", 0.2646, 0.7084, 0.7782], ["O", 0.4644, 0.7588, 0.9428], ["O", 0.4206, 0.2062, 0.7352], ["Ga", 0.0734, 0.7687, 0.6789], ["O", 0.6665, 0.0977, 0.4712], ["O", 0.6351, 0.0854, 0.9766], ["O", 0.6095, 0.5991, 0.9683], ["O", 0.529, 0.4348, 0.9103], ["O", 0.6958, 0.0087, 0.5938], ["O", 0.8586, 0.0755, 0.6554], ["O", 0.8902, 0.2819, 0.4902], ["Ga", 0.7018, 0.4902, 0.8124], ["O", 0.0146, 0.4794, 0.5042], ["O", 0.9966, 0.0152, 0.9107], ["O", 0.086, 0.2779, 0.5523], ["O", 0.4495, 0.3551, 0.6542], ["Ta", 0.5708, 0.7977, 0.6898], ["O", 0.5175, 0.1207, 0.6294], ["Ga", 0.1827, 0.6895, 0.8594], ["Ga", 0.2025, 0.2584, 0.9467], ["Ga", 0.3325, 0.4585, 0.8137], ["O", 0.353, 0.032, 0.7982], ["O", 0.6624, 0.1169, 0.6944], ["Ga", 0.265, 0.9387, 0.8295], ["O", 0.4367, 0.3696, 0.7854], ["O", 0.0806, 0.6785, 0.6302], ["O", 0.945, 0.8845, 0.577], ["O", 0.817, 0.7596, 0.8822], ["O", 0.486, 0.8826, 0.6017], ["O", 0.3554, 0.2787, 0.9465], ["Ga", 0.1212, 0.0549, 0.8826], ["Ta", 0.7192, 0.0484, 0.5218], ["O", 0.5589, 0.9906, 0.5259], ["O", 0.5797, 0.7292, 0.5603], ["O", 0.4147, 0.7335, 0.7817], ["O", 0.2179, 0.069, 0.5553], ["Ga", 0.2044, 0.3855, 0.6545], ["O", 0.2985, 0.0629, 0.6405], ["Ta", 0.4334, 0.3256, 0.5096], ["O", 0.1861, 0.6799, 0.732], ["O", 0.251, 0.7439, 0.9041], ["Ga", 0.6985, 0.4689, 0.7035], ["O", 0.4187, 0.3595, 0.4521], ["O", 0.9154, 0.2557, 0.7115], ["O", 0.1726, 0.6157, 0.4757], ["Ta", 0.3986, 0.3819, 0.7258], ["O", 0.3839, 0.177, 0.4974], ["O", 0.5884, 0.3554, 0.7206], ["Ta", 0.4945, 0.5796, 0.9257], ["Ga", 0.0034, 0.4766, 0.9589], ["O", 0.1143, 0.0279, 0.8271], ["Ga", 0.4412, 0.3098, 0.8974], ["Ga", 0.6126, 0.8858, 0.5661], ["Ga", 0.7008, 0.6651, 0.7577], ["O", 0.7443, 0.5012, 0.7578], ["O", 0.632, 0.4966, 0.6499], ["O", 0.1382, 0.3992, 0.9507], ["O", 0.9419, 0.8446, 0.6515], ["O", 0.6974, 0.2603, 0.6183], ["O", 0.3584, 0.5487, 0.9486], ["O", 0.8913, 0.9294, 0.8422], ["O", 0.6019, 0.7857, 0.7446], ["Ga", 0.9889, 0.9773, 0.7986], ["O", 0.748, 0.883, 0.5309], ["O", 0.278, 0.3872, 0.5135], ["Ga", 0.1432, 0.5322, 0.7371], ["O", 0.8285, 0.4412, 0.6684], ["O", 0.6026, 0.3145, 0.5046], ["O", 0.1042, 0.1297, 0.4846], ["Ga", 0.4177, 0.2415, 0.6175], ["O", 0.4816, 0.5627, 0.5905], ["Ga", 0.1854, 0.0041, 0.6739], ["Ga", 0.9676, 0.7256, 0.761], ["Ga", 0.1756, 0.5039, 0.5156], ["Ta", 0.614, 0.0664, 0.9186], ["Ta", 0.6076, 0.5842, 0.5348], ["Ga", 0.9556, 0.7381, 0.601], ["Ta", 0.9785, 0.1795, 0.5172], ["Ga", 0.1887, 0.9966, 0.5062], ["O", 0.8264, 0.6569, 0.6219], ["O", 0.634, 0.8476, 0.8297], ["O", 0.744, 0.9656, 0.9188], ["O", 0.7036, 0.8444, 0.6652], ["O", 0.1337, 0.1583, 0.9817], ["O", 0.0871, 0.4613, 0.6929], ["Ga", 0.6474, 0.3062, 0.5622], ["O", 0.4865, 0.4993, 0.513], ["Ga", 0.7846, 0.8194, 0.8304]]}, "definitions": "The barrier for holes is the channel's valence edge less the insulator's, and that for electrons is the insulator's conduction edge less the channel's. By our own rule, the glass's valence edge passes over one filled level for every 20 anions, which in oxides usually puts it 0.2 to 0.7 eV under the highest, and with nitrogen can put it further. Its conduction edge passes over up to as many empty levels that are spread over fewer than ten atoms.", "run_times": ["r²SCAN and HSE06 on the channel's crystal in our DFT code (8 atoms): 28 s on 16 vCPUs (AMD EPYC).", "melt, quench and vibrations of the glass with PET-MAD, 6 runs (112 atoms): 1,640 to 2,777 s each on 4 vCPUs (AMD EPYC).", "r²SCAN relaxation of the glass in our DFT code, 6 runs (112 atoms): 153 to 510 s each on 16 vCPUs (AMD EPYC, Intel Xeon).", "levels of the glass in our DFT code, once with HSE06 and twice with dielectric-dependent PBE0, 6 runs (112 atoms): 334 to 880 s each on 16 vCPUs (AMD EPYC, Intel Xeon).", "melt and quench of the insulator on the channel with PET-MAD, 10 runs (257 atoms): 969 to 1,777 s each on 16 vCPUs (AMD EPYC, Intel Xeon).", "r²SCAN relaxation of the stack in our DFT code, 10 runs (257 atoms): 211 to 493 s each on 16 vCPUs (AMD EPYC, Intel Xeon)."]}